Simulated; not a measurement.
{"formula": "CsCl", "space_group": "Pm-3m", "property": "the optical frequencies, with the atoms that move in each", "method": {"name": "lattice dynamics at Γ, starting from the crystal as relaxed in PBEsol", "program": "our DFT code", "run_in": "PBEsol", "as_run": ["Our DFT code calculated the vibrations at Γ by perturbation theory in PBEsol, for the relaxed crystal."], "in_general": "The harmonic frequencies at the zone centre of the primitive cell are calculated in the ground state's own method and magnetic order, for a metal or an insulator. They leave out the longitudinal shift, anharmonicity and the rest of the zone, so they can't show that a crystal is stable. Against 15 or more crystals' measurements, r²SCAN's and HSE06's highest frequency was typically 2 or 3% off, more if soft. Our DFT code gives the force constants, or VASP the forces on displaced atoms, from which our own scripts take them. The scripts impose the crystal's symmetry and the acoustic sum rule, and find the modes."}, "notes": ["Our DFT code calculated the vibrations at Γ by perturbation theory in PBEsol, for the relaxed crystal."], "values": {"lowest_optical_vibration_at_Γ_in_cm⁻¹": 93, "highest_vibration_at_Γ_without_the_longitudinal_shift_in_cm⁻¹": 93}, "structure": {"cell": {"a": 4.068}, "sites": [["Cs", "1a", 0, 0, 0], ["Cl", "1b", 0.5, 0.5, 0.5]], "relaxed_in": "PBEsol", "starting_structure": "a measured one from the Crystallography Open Database"}, "notes_on_the_results": {"notes": ["Optical vibrations at Γ in cm⁻¹: 93 (×3). Its kinetic energy is 79% Cl and 21% Cs. In a polar crystal these are the transverse frequencies.", "Each element's frequency in cm⁻¹, if one of its atoms moved in every primitive cell, all in step, with the other atoms held, as a root mean square over sites and directions: Cs 43 and Cl 82. The root mean square of all the frequencies at Γ, with the three acoustic ones as zero, is 66 cm⁻¹."]}, "run_times": {"this_calculation": ["Our DFT code, PBEsol DFPT Γ-point phonons with their ground state (2 atoms, 128 k-points): 2 s on 4 vCPUs (Intel Xeon)."]}}